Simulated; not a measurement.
{"formula": "CaTi4S8", "space_group": "R-3m", "property": "band gap", "method": {"name": "HSE06, without phonons or spin–orbit coupling", "program": "dft", "known_error": "In our tests HSE06 and r²SCAN disagreed on which magnets are half-metals, as on Co₂MnSi and Co₂FeSi, and we have no test of one spin's gap against measurement."}, "notes": ["HSE06 exaggerates a metal's splitting of the spins, and can make a half-metal of one that really has no such gap, or no moments.", "The calculation keeps the crystal's symmetry, so it could miss a gap that needs orbitals or charges to order, or atoms to pair.", "The remaining notes are on the crystal's structure and ground state.", "Without a U, r²SCAN can turn an insulating sulfide or selenide with moments into a metal, as r²SCAN did GaV₄S₈ in our tests, though most such metals had no gap in HSE06 either."], "caution": "Some of these results are doubtful; see the notes after them.", "values": {"band_gap_eV": 0.0, "gap_of_one_spin_eV": 1.04, "sizes_of_the_largest_moments_within_atomic_spheres_μB": {"Ti": 0.47}}, "structure": {"cell": {"a": 7.248, "c": 17.287}, "sites": [["Ca", "3a", 0, 0, 0], ["Ti", "3b", 0, 0, 0.5], ["Ti", "9e", 0.5, 0, 0], ["S", "6c", 0, 0, 0.2573], ["S", "18h", 0.1548, 0.8452, 0.5833]], "relaxed_in": "r²SCAN", "starting_structure": "a calculated one from the Alexandria database"}, "ground_state": {"method": "r²SCAN", "program": "dft", "energy_above_hull_meV_per_atom": 56, "band_gap_eV": 0.0, "magnetic_order": "ferromagnetic", "kind_of_order_is_decided_in_this_method": false}, "notes_on_the_results": {"notes": ["It is a half-metal in HSE06: the minority spin has a gap of 1.04 eV, with the Fermi level about 0.8 eV above the gap's lower edge.", "In r²SCAN it isn't a half-metal.", "HSE06's run for the gap ends with other moments than the ground state's: the net moment per formula unit goes from 1.46 to 2.00 μB.", "The remaining notes are on the crystal's structure and ground state.", "The crystal lies 56 meV per atom above another structure of this formula, one from the Materials Project in space group R-3m too but with its atoms arranged differently.", "The magnetic order is undecided, since the lowest states are too close to rank with confidence. DFT often gives a metal weak moments that the real one lacks, so this one's may not be real."]}, "run_times": {"this_property": ["HSE06 single point with band energies, 2 runs (13 atoms, 4×4×4 k-mesh, bands at 3 k-points, spin-polarised): 95 s to 2.1 min each on 16 vCPUs (Intel Xeon).", "PBEsol+U single point, 2 runs (13 atoms, 2×2×2 k-mesh, spin-polarised): 11 to 23 s each on 4 vCPUs (Intel Xeon).", "PBEsol+U search for the lowest filling of the orbitals (13 atoms, 2×2×2 k-mesh, spin-polarised, light settings): 2.5 min on 4 vCPUs (Intel Xeon).", "PBEsol+U single point, 4 runs (13 atoms, 2×2×2 k-mesh, spin-polarised): 8 to 20 s each on 4 vCPUs (Intel Xeon), summing to 61 s.", "Together these used 76 vCPU-minutes."]}}